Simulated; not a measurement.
{"property": "core-level binding energies and their shifts (XPS)", "surface": "amorphous Al₂O₃ with 7.2 OH per nm²", "species": "Ta(NMe2)5 (pentakis(dimethylamido)tantalum), adsorbed whole. Its Ta is bonded to 1 O of the surface; 1 of its N is bonded to 1 Al of the surface. Within the slab 1 Al–O bond opened.", "structure_from": "r²SCAN+rVV10 in our DFT code relaxed it, after a search with a learned potential. It's the lowest structure found in which the adsorbate stays whole, but the search also met a lower product of a reaction. In that functional it lies at -1.61 eV from the clean slab and the free adsorbate.", "series": ["Core levels after adsorption of compounds of Ta on amorphous Al₂O₃ with 7.2 OH per nm², changing the ligands", "Core levels after adsorption of Ta(NMe2)5 on hydroxylated amorphous oxides, changing the oxide"], "slab": "The slab was cut from a glass that the learned potential PET-MAD-S 1.6 quenched from the melt, and that r²SCAN+rVV10 relaxed to zero stress. Its lower part is held, and carries three split water molecules. That potential placed the water, and annealed the slab, and r²SCAN+rVV10 then chose among several forms. The cell holds 2 copies of that patch, and the counts and areas in its description are for one. Here its cell has 72 Al, 122 O, 58 H, Ta, 10 C and 5 N in all, on 2.22 nm², which makes 0.45 of the added species per nm². This is one patch of 1.1 nm² of one glass, whose sites differ from each other and from other patches'. The clean face is metastable, as a rearranged form of a slab of 111 atoms lies about 1.0 eV lower in r²SCAN+rVV10.", "definition": "A binding energy is the energy that takes one electron out of that atom's core shell, with the other electrons relaxed and the nuclei held, as in the main line of an X-ray photoelectron spectrum (XPS). It counts from the clean face's vacuum level, with the substrate's own lines held where they are on the clean face, as spectra are aligned in practice. A measured spectrum counts from the sample's Fermi level, and so lies several eV lower, so it's the distances between the lines here, the substrate's included, that compare with one. A shift is this line less the other, so that a positive one is a higher binding energy. Its initial-state part is the change in the depth of the shell's Kohn–Sham level without a hole, and its final-state part is the rest, which is negative where the hole is better screened. Satellites, multiplets and vibrations are left out.", "method": "Plane-wave PAW DFT in VASP 6.6.1, in r²SCAN, HSE06 and PBEsol, all on that one structure, with a cutoff of 450 eV, real-space projectors, Gaussian smearing of 0.05 eV, the Γ point, and the Coulomb kernel cut off across the vacuum. The PAW files are Al_GW, O, H, Ta_pv, C and N_GW. Each energy is the difference of two self-consistent total energies, with and without the hole (ΔSCF). The hole is spherical and has no spin, and the rest of the core is frozen. The runs have no spin. The electron leaves the slab. Our own classical correction turns the thin slab, with a hole in every cell, into a thick solid with one hole. It treats the hole as a charge in a layered dielectric (after Komsa and Pasquarello, Phys. Rev. Lett. 110, 095505, 2013), whose permittivity is the slab's own answer to a field in r²SCAN. With a hole the bands' fillings are held, with few or no empty bands, so VASP's warnings of too few bands and of their order are expected. The energy is minimised until a step gains under 3 meV, or for at most 16 steps (twice, if those still gain over 30), in PBEsol from the ground state's orbitals, and then in each other functional from the last one's. That aims at the state which grows out of the ground state, though where the hole pulls an empty level down, electrons can drift into it. Charges are Bader's, from critic2, and count the hole's own. They're only a rough guide to a shift, since a hole makes its atom's basin swell, and the border between two atoms of one element moves easily. So a species' gain of Bader electrons overstates what the hole draws from the slab, most of all where its atom is bonded to the surface. A bond here is a distance within about 0.4 Å of the sum of two covalent radii.", "scale": "The calculation gives only differences, so each functional is made to match one measured line of each element, which no shift depends on: Ta 4f7/2 at 21.6 eV from the Fermi level in tantalum (as given by the X-Ray Data Booklet), with HSE06 made to match r²SCAN on TaCl5 gas instead; N 1s at 405.52 eV in NH3 gas (as given by Jana and Herbert, 2023); C 1s at 290.84 eV in CH4 gas (as given by Wang and Chong, 2025); Al 2p3/2 at 72.7 eV from the Fermi level in aluminium (as given by Preobrajenski et al., 2021), with HSE06 made to match r²SCAN on AlCl3 gas instead; O 1s at 539.9 eV in H2O gas (as given by Ozaki et al., 2016). ", "known_errors": "Our lab check was on OH, water and small molecules on oxides, half of them on TiO₂. r²SCAN missed 14 measured shifts between two lines of one element in one sample by 0.30 eV on average, or 11% of their mean size (HSE06 by 0.31 eV and PBEsol by 0.29 eV), and by 1.1 at most, and had the right sign in 14 of the 14 of 0.2 eV or more. It missed 4 distances between lines of unlike elements by 0.34 eV on average, or 0.16% (HSE06 by 0.26 eV and PBEsol by 0.53 eV), and by 0.5 at most. That met our own marks. It had no case like this one, with such a species on this sort of substrate, so these values' errors may be larger. A transition metal's own line in a compound is less sure: r²SCAN missed 6 measured shifts of Ti, Cr, Fe and Co between gases by 0.45 eV on average, or 18% (HSE06 by 0.30 eV). The scale of Ta and Al is set in a metallic crystal, and carries over to other materials less well. On such scales r²SCAN's binding energies of gases were off from measurements by -0.1 to +0.1 eV for Sn, -1.2 to -0.3 eV for Ti, -1.1 to -0.3 eV for Cr, +0.3 to +0.4 eV for Fe and +0.2 to +0.9 eV for Co (at most 0.3%), and no other element was tested. A distance between such a line and another element's has that error too, and shifts between like compounds should be surer. On the molecules by which we chose the PAW files, r²SCAN's shifts differed on average from those of all-electron PySCF, whose whole core relaxes, by 0.19 eV for Ta (6%; 3 molecules; 0.07 eV in the final-state part alone), 0.04 eV for N (1%; 8 molecules; 0.02 eV in the final-state part alone), 0.05 eV for C (1%; 10 molecules; 0.03 eV in the final-state part alone), 0.15 eV for Al (6%; 6 molecules; 0.09 eV in the final-state part alone) and 0.03 eV for O (2%; 8 molecules; 0.05 eV in the final-state part alone). In tests on a few insulators and semiconductors, a line moved by 0.03 eV on average and 0.16 at most with the holes twice as far apart, at the same coverage (21 holes, in PBEsol); by 0.03 eV on average and 0.10 at most with a thicker slab (9 holes, in PBEsol); by 0.01 eV on average and 0.08 at most with a finer k-mesh (15 holes, in PBEsol); by 0.03 eV on average and 0.13 at most with a cutoff of 600 eV and exact projectors (9 holes, in r²SCAN). Between our thin slabs of one compound, the distance of the substrate's own lines from each other varies by up to about 0.4 eV (0.7 in SrTiO₃). No shift of a surface species from a free molecule was checked against measurements, and such a one also has the error of the face's vacuum level. The lines are for this coverage, and include the field of the species in the other cells. In three PBEsol tests outside metals, a quarter of the coverage moved a line by 0.14 to 0.37 eV, or 14 to 27% of the species' change to the vacuum level. A line also depends on its structure: bonds 0.02 Å shorter moved one molecule's Hf 4f by 0.22 eV.", "doubts_on_the_structure": ["It counts as whole, but has 1 Ta–N bond stretched by over 18%, and so has gone part of the way to a reaction."], "substrate": {"about": "Its own lines are of a hole on one atom near the clean slab's middle, which is only 5 Å under its outermost atoms, moved by their initial-state shifts to the mean of that element's atoms there.", "binding_energy_eV": {"Al 2p3/2": {"r²SCAN": 79.2, "HSE06": 79.16, "PBEsol": 78.93}, "O 1s": {"r²SCAN": 536.03, "HSE06": 535.99, "PBEsol": 536.04}}, "standard_deviation_of_those_atoms'_levels_in_r²SCAN_eV": {"Al": 0.38, "O": 0.44}, "electronic_permittivity_in_the_slab's_middle_in_r²SCAN": 2.8, "change_of_the_vacuum_level_from_the_clean_face's_in_r²SCAN_eV": -0.28}, "lines": [{"line": "Ta 4f7/2", "atom": "Ta1", "which_is": "Ta in Ta(NMe2)5, bonded to 5 N, and to O of the surface", "atoms_like_it_with_itself": 1, "bond_lengths_ang": {"N": [2.01, 2.03, 2.05, 2.06, 2.37], "surface O": [2.1]}, "height_over_the_clean_face's_outermost_heavy_atom_ang": 1.4, "binding_energy_eV": {"r²SCAN": 29.46, "HSE06": 29.43, "PBEsol": 28.89}, "shifts": [{"from": "free Ta(NMe2)5's Ta bonded to 5 N", "eV": {"r²SCAN": 0.08, "HSE06": 0.09, "PBEsol": -0.01}, "initial-state_part_in_r²SCAN_eV": 0.75, "final-state_part_in_r²SCAN_eV": -0.67}], "in_r²SCAN": {"bader_charge_without_and_with_the_hole_e": [2.65, 2.36], "species'_gain_of_bader_electrons_with_the_hole": 0.15, "correction_for_the_hole's_images_already_included_eV": 1.95}}, {"line": "N 1s", "atom": "N2", "which_is": "N in Ta(NMe2)5, bonded to 2 C and Ta, and to Al of the surface", "atoms_like_it_with_itself": 1, "bond_lengths_ang": {"C": [1.47, 1.48], "Ta": [2.37], "surface Al": [1.99]}, "height_over_the_clean_face's_outermost_heavy_atom_ang": 0.9, "binding_energy_eV": {"r²SCAN": 403.13, "HSE06": 403.21, "PBEsol": 403.23}, "shifts": [{"from": "free Ta(NMe2)5's N bonded to 2 C and Ta (the mean of 5 such atoms, at 402.88 eV in r²SCAN, which lie from 402.74 to 403.32)", "eV": {"HSE06": 0.27, "PBEsol": 0.18}, "initial-state_part_in_r²SCAN_eV": 0.63, "final-state_part_in_r²SCAN_eV": -0.39}], "in_r²SCAN": {"bader_charge_without_and_with_the_hole_e": [-1.39, -1.26], "species'_gain_of_bader_electrons_with_the_hole": 0.12, "correction_for_the_hole's_images_already_included_eV": 1.91}}, {"line": "C 1s", "atom": "C3", "which_is": "C in Ta(NMe2)5, bonded to 3 H and N", "atoms_like_it_with_itself": 10, "bond_lengths_ang": {"H": [1.09, 1.1, 1.1], "N": [1.45]}, "height_over_the_clean_face's_outermost_heavy_atom_ang": 1.4, "binding_energy_eV": {"r²SCAN": 290.3, "HSE06": 290.32, "PBEsol": 290.24}, "shifts": [{"from": "free Ta(NMe2)5's C bonded to 3 H and N", "eV": {"r²SCAN": -0.37, "HSE06": -0.37, "PBEsol": -0.41}, "initial-state_part_in_r²SCAN_eV": 0.33, "final-state_part_in_r²SCAN_eV": -0.7}], "in_r²SCAN": {"bader_charge_without_and_with_the_hole_e": [0.42, -0.72], "species'_gain_of_bader_electrons_with_the_hole": 0.07, "range_of_the_like_atoms'_initial-state_shifts_from_this_one_eV": [-0.36, 0.16], "correction_for_the_hole's_images_already_included_eV": 1.94}}, {"line": "N 1s", "atom": "N4", "which_is": "N in Ta(NMe2)5, bonded to 2 C and Ta", "atoms_like_it_with_itself": 4, "bond_lengths_ang": {"C": [1.45, 1.45], "Ta": [2.05]}, "height_over_the_clean_face's_outermost_heavy_atom_ang": 1.3, "binding_energy_eV": {"r²SCAN": 402.42, "HSE06": 402.44, "PBEsol": 402.55}, "shifts": [{"from": "free Ta(NMe2)5's N bonded to 2 C and Ta (the mean of 5 such atoms, at 402.88 eV in r²SCAN, which lie from 402.74 to 403.32)", "eV": {"r²SCAN": -0.47, "HSE06": -0.51, "PBEsol": -0.51}, "initial-state_part_in_r²SCAN_eV": 0.28, "final-state_part_in_r²SCAN_eV": -0.75}], "in_r²SCAN": {"bader_charge_without_and_with_the_hole_e": [-1.28, -1.2], "species'_gain_of_bader_electrons_with_the_hole": 0.1, "range_of_the_like_atoms'_initial-state_shifts_from_this_one_eV": [-0.17], "correction_for_the_hole's_images_already_included_eV": 1.93}}, {"line": "Al 2p3/2", "atom": "Al5", "which_is": "surface Al bonded to 4 O, and to N of the species", "atoms_like_it_with_itself": 1, "bond_lengths_ang": {"O": [1.79, 1.86, 1.94, 1.94], "species N": [1.99]}, "height_over_the_clean_face's_outermost_heavy_atom_ang": -1.0, "binding_energy_eV": {"r²SCAN": 79.38, "HSE06": 79.36, "PBEsol": 79.1}, "shifts": [{"from": "the substrate's own line", "eV": {"r²SCAN": 0.18, "HSE06": 0.2, "PBEsol": 0.16}, "initial-state_part_in_r²SCAN_eV": 0.2, "final-state_part_in_r²SCAN_eV": -0.02}], "in_r²SCAN": {"bader_charge_without_and_with_the_hole_e": [2.49, 2.88], "correction_for_the_hole's_images_already_included_eV": 1.79}}, {"line": "O 1s", "atom": "O6", "which_is": "surface O bonded to H and Al, and to Ta of the species", "atoms_like_it_with_itself": 1, "bond_lengths_ang": {"H": [0.97], "Al": [1.86], "species Ta": [2.1]}, "hydrogen_bonds": ["donated to O, 1.90 Å from the H"], "height_over_the_clean_face's_outermost_heavy_atom_ang": -0.6, "binding_energy_eV": {"r²SCAN": 536.54, "HSE06": 536.52, "PBEsol": 536.49}, "shifts": [{"from": "the substrate's own line", "eV": {"r²SCAN": 0.51, "HSE06": 0.53, "PBEsol": 0.44}, "initial-state_part_in_r²SCAN_eV": 0.46, "final-state_part_in_r²SCAN_eV": 0.05}], "in_r²SCAN": {"bader_charge_without_and_with_the_hole_e": [-1.41, null], "correction_for_the_hole's_images_already_included_eV": 1.84}}, {"line": "O 1s", "atom": "O7", "which_is": "surface O bonded to H and 2 Al", "atoms_like_it_with_itself": 1, "bond_lengths_ang": {"H": [1.0], "Al": [1.77, 1.77]}, "hydrogen_bonds": ["donated to O, 1.57 Å from the H"], "height_over_the_clean_face's_outermost_heavy_atom_ang": -3.4, "binding_energy_eV": {"r²SCAN": 536.8, "HSE06": 536.76, "PBEsol": 536.76}, "shifts": [{"from": "the substrate's own line", "eV": {"r²SCAN": 0.76, "HSE06": 0.77, "PBEsol": 0.72}, "initial-state_part_in_r²SCAN_eV": 0.36, "final-state_part_in_r²SCAN_eV": 0.4}], "in_r²SCAN": {"bader_charge_without_and_with_the_hole_e": [-1.54, -0.91], "correction_for_the_hole's_images_already_included_eV": 1.68}}], "agreement_of_the_functionals": {"shifts_whose_sign_they_agree_on": 6, "shifts_whose_sign_they_disagree_on": 0, "other_shifts_within_0.1_eV_of_zero_in_one_or_more": 1, "their_mean_span": "0.06 eV, or 17% of the shifts' mean size"}, "clean_face's_top_atoms'_binding_energies_in_r²SCAN_eV": ["O bonded to H and 2 Al, 1.3 Å deep: 537.32", "O bonded to H and 2 Al, 2.4 Å deep: 537.54", "Al bonded to 5 O, 1.4 Å deep: 79.40", "Al bonded to 5 O, 3.2 Å deep: 79.84", "O bonded to H and Al, 0.0 Å deep: 536.31", "O bonded to H and Al, 0.5 Å deep: 537.19", "O bonded to H and 3 Al, 2.9 Å deep: 537.35", "Al bonded to 6 O, 2.8 Å deep: 79.67", "O bonded to 3 Al, 2.8 Å deep: 535.97", "O bonded to 3 Al, 2.8 Å deep: 536.76", "Al bonded to 4 O, 3.0 Å deep: 79.31", "O bonded to 2 Al, 2.5 Å deep: 535.84"], "structure": {"about": "In Å, with z along the outward normal. The atoms with lines are numbered, and the rest of the species and the slab's nearest atoms follow.", "cell_ang": [[14.947, 0.0, 0.0], [-0.473, 14.837, 0.0], [0.0, 0.0, 27.0]], "atoms": ["Ta1 0.00 0.00 0.00", "N2 1.74 1.53 -0.52", "C3 -2.97 -0.99 0.00", "N4 -1.32 1.56 -0.15", "Al5 1.40 1.63 -2.48", "O6 0.38 0.12 -2.06", "O7 0.53 0.25 -4.84", "N -1.56 -1.27 -0.23", "C -1.47 -2.63 -0.75", "H -3.40 -1.73 0.68", "H -3.12 0.00 0.42", "H -3.55 -1.05 -0.94", "H -2.08 -2.75 -1.65", "H -1.83 -3.36 -0.01", "H -0.45 -2.89 -1.01", "C -1.66 2.56 0.84", "C -2.23 1.68 -1.29", "H -1.65 3.59 0.43", "H -0.96 2.54 1.67", "H -2.68 2.42 1.23", "H -3.27 1.71 -0.97", "H -2.10 0.84 -1.98", "H -2.03 2.59 -1.87", "C 1.27 -2.56 1.16", "N 1.29 -1.61 0.07", "C 2.09 -2.14 -1.00", "H 0.62 -2.22 1.97", "H 2.29 -2.72 1.56", "H 0.91 -3.54 0.82", "H 3.11 -2.40 -0.65", "H 2.19 -1.45 -1.83", "H 1.66 -3.08 -1.40", "C 1.63 2.77 0.26", "C 3.12 1.04 -0.35", "H 1.64 2.56 1.34", "H 0.72 3.31 0.03", "H 2.48 3.44 0.07", "H 3.84 1.75 -0.78", "H 3.38 0.92 0.70", "H 3.25 0.08 -0.85", "C 1.37 0.30 2.77", "N 0.16 0.22 1.99", "C -1.00 0.14 2.86", "H 2.25 0.20 2.13", "H 1.44 1.25 3.32", "H 1.40 -0.50 3.52", "H -0.96 -0.77 3.47", "H -1.04 1.00 3.55", "H -1.93 0.13 2.29", "H 0.03 -0.59 -2.63", "H 0.16 -0.59 -4.45", "Al 2.30 0.14 -4.98", "Al -0.72 1.50 -4.98", "O 2.79 0.92 -3.36", "H -1.16 4.28 -1.23", "O 0.03 2.46 -3.59", "O 1.85 3.52 -2.49", "H 2.49 3.95 -1.93", "H 2.36 -5.02 -1.40", "O -5.22 1.89 -2.02", "H -3.89 3.67 -2.55", "O 2.24 -1.59 -4.23", "O -0.85 4.83 -1.95", "H -4.70 0.22 -2.80", "O -0.49 -1.91 -3.90", "O -1.98 -0.04 -5.32", "O 4.56 -1.01 -2.79", "O 0.04 2.22 -6.49", "O 2.21 -0.33 -6.84", "H 4.12 -3.81 -2.68", "O -4.01 3.69 -3.50", "O 2.81 -5.57 -2.04", "H -5.98 2.27 -1.58"]}, "run_times": ["the ground state of a slab in VASP, in PBEsol and then r²SCAN and then HSE06, with its answer to a field (268 atoms): 5,164 s on 16 vCPUs (Intel Xeon).", "a core hole of a slab in VASP, in PBEsol and then r²SCAN and then HSE06, 7 runs (268 atoms): 2,563 to 4,699 s each on 16 vCPUs (AMD EPYC, Intel Xeon)."]}